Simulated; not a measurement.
{"formula": "Cr2MnC2", "space_group": "Cmcm", "property": "electric field gradients and quadrupole couplings", "method": {"name": "r²SCAN", "program": "dft", "known_error": "In our tests on 74 crystals, none a known magnet or with a U, 83 quadrupole couplings lay typically 10% from the measured ones, but small ones can be far off, and in four salts with nearly degenerate d orbitals Fe's Mössbauer splittings were mostly 1.6 to 3 times too large."}, "notes": ["The gradients are for atoms at rest. Vzz is the tensor's principal value of largest size. A coupling is the size of eQVzz/h, for the isotope's tabulated quadrupole moment Q (Stone, IAEA, INDC(NDS)-0833, 2021). A site's number counts its element's sites in the structure's order.", "The gradients are those of the magnetic state, whose order, uneven filling of the orbitals or slight distortion can give a site a gradient or an asymmetry that the structure's symmetry forbids. Where it makes a site's atoms differ, the largest is given. An NQR line leaves out the hyperfine field of that order, which would split it.", "The remaining notes are on the crystal's structure and ground state.", "r²SCAN puts the magnetic metals Cr, Fe and Co too low in energy beside many of their compounds, so one that has been made can seem unstable, most of all where that element is among its competing phases.", "r²SCAN can give a metal moments that are too large, or that the real one lacks, and can choose the wrong order."], "caution": "Some of these results are doubtful; see the notes after them.", "values": {"sites": {"Cr": {"Vzz_1e21_V_per_m2": 1.02, "asymmetry": 0.97, "isotope": "53Cr", "quadrupole_coupling_size_MHz": 3.68, "highest_NQR_line_MHz": 2.11}, "Mn": {"Vzz_1e21_V_per_m2": -1.33, "asymmetry": 0.21, "Vzz_axis": "along c", "isotope": "55Mn", "quadrupole_coupling_size_MHz": 10.6, "highest_NQR_line_MHz": 3.16}, "C1": {"Vzz_1e21_V_per_m2": -0.22, "asymmetry": 0.9}, "C2": {"Vzz_1e21_V_per_m2": 1.39, "asymmetry": 0.54}}}, "structure": {"cell": {"a": 2.821, "b": 9.155, "c": 7.039}, "sites": [["Cr", "8f", 0, 0.3599, 0.0718], ["Mn", "4c", 0, 0.1017, 0.25], ["C", "4a", 0, 0, 0], ["C", "4c", 0, 0.7456, 0.25]], "relaxed_in": "r²SCAN", "starting_structure": "a calculated one from the Alexandria database"}, "ground_state": {"method": "r²SCAN", "program": "dft", "energy_above_hull_meV_per_atom": 68, "magnetic_order": "antiferromagnetic"}, "notes_on_the_results": {"notes": ["By Löwdin's projections, Mn's d orbitals hold 5.72 electrons, and dxy + dx²−y² − (dxz + dyz)/2 − dz² is +0.01, with z along the axis of Vzz. These counts move charge from anions to cations, so they compare only between sites with like neighbours, and to about 0.03 electron. A positive imbalance makes Vzz more positive, but uneven p orbitals, which aren't counted, often outweigh it.", "At Cr, C1 and C2, a coarser mesh of k-points may change the gradient by up to a quarter, or by 0.04 × 10²¹ V/m² where it is small.", "Where the asymmetry is near 1, Vzz's sign and axis say little."]}, "run_times": {"this_property": ["r²SCAN single point with electric field gradients, 2 runs (20 atoms, spin-polarised): 40 s (480 k-points) and 74 s (1,020 k-points) on 16 vCPUs (AMD EPYC).", "r²SCAN single point (20 atoms, 480 k-points, spin-polarised): 49 s on 16 vCPUs (AMD EPYC).", "Together these used 43 vCPU-minutes."]}}